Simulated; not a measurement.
{"formula": "Sc4CoAl", "space_group": "F-43m", "property": "plasma frequency and Fermi velocity", "method": {"name": "r²SCAN", "program": "The DFT code and BoltzTraP2 26.3.1", "known_error": "In our tests on 28 metals, its plasma frequencies missed the measured ones by 13% in the median and were mostly too high, most of all in the magnets Fe and FeSn, at 1.7 and 2.6 times the measured."}, "notes": ["BoltzTraP2 interpolated the bands from 120 irreducible k-points. The sums over the Fermi surface are at 300 K, without spin–orbit coupling. The plasma frequency is Drude's, unscreened. All electrons are taken to have one mean free path λ, which isn't calculated. Correlations that make electrons heavier are left out.", "These are the figures of the magnetic order that is given, and can change much with that order.", "The remaining notes are on the crystal's structure and ground state.", "r²SCAN puts the magnetic metals Cr, Fe and Co too low in energy beside many of their compounds, so one that has been made can seem unstable, most of all where that element is among its competing phases."], "caution": "The crystal's structure or ground state is in some doubt; see the notes after the results.", "values": {"plasma_frequency_eV": 1.11, "rms_fermi_velocity_1e5_m_per_s": 1.12, "resistivity_times_mean_free_path_1e-16_ohm_m2": 53.2, "spin_polarisation_of_current_percent": 7}, "structure": {"cell": {"a": 12.419}, "sites": [["Sc", "16e", 0.1, 0.1, 0.1], ["Sc", "24f", 0.3101, 0, 0], ["Sc", "24g", 0.5579, 0.25, 0.25], ["Co", "16e", 0.8908, 0.8908, 0.8908], ["Al", "16e", 0.3297, 0.3297, 0.3297]], "relaxed_in": "r²SCAN", "starting_structure": "a calculated one from the Alexandria database"}, "ground_state": {"method": "r²SCAN", "program": "dft", "energy_above_hull_meV_per_atom": 13, "magnetic_order": "ferrimagnetic", "kind_of_order_is_decided_in_this_method": false}, "notes_on_the_results": {"notes": ["The mean plasma frequency is 0.81 eV for the majority spin and 0.76 eV for the minority spin, which add in squares. In these sums the two spins have 0.47 and 0.28 states per eV and atom, with root-mean-square velocities of 1.03 and 1.25 × 10⁵ m/s. With one relaxation time, the current's spin polarisation is 7%, in favour of the majority spin.", "The remaining notes are on the crystal's structure and ground state.", "The magnetic order is undecided, since the lowest states are too close to rank with confidence. DFT often gives a metal weak moments that the real one lacks, so this one's may not be real."]}, "run_times": {"this_property": ["r²SCAN single point with band energies, 7 runs (24 atoms, 6×6×6 k-mesh, spin-polarised): from 42 s (bands at 16 k-points) to 4.6 min (bands at 320 k-points) on 16 vCPUs (AMD EPYC), summing to 17 min.", "BoltzTraP2, band interpolation and Boltzmann transport, 4 runs (24 atoms): from 5 s (31 bands, 22 irreducible k-points) to 9 s (31 bands, 120 irreducible k-points) on 4 vCPUs (AMD EPYC), summing to 25 s.", "Together these used 4.6 vCPU-hours."]}}